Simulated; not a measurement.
{"formula": "TbScSb", "space_group": "P4/nmm", "property": "magnetic ground state among collinear orders", "method": {"name": "r²SCAN+rVV10", "program": "our DFT code", "known_error": "On metals with no moment on V to Ni or in an f shell in our tests, it told rightly whether a magnet has a net moment or is an antiferromagnet in 4 of 7, gave moments to 7 of 18 that have no magnetic order, and made weak magnets' moments several times too large. Its competing phases and elements may have used one too. Put on one zero, their energies agreed within 0.13 meV per atom in nine of ten, but about one magnetic run in fifty ended in another state."}, "notes": ["The moments are spins alone, and a site's is that within a sphere whose radius is about 0.4 of its atom's shortest bond.", "The polarisation is averaged over about 0.1 eV.", "Tb is calculated as trivalent, with its 4f electrons held in the core, so their moment and levels are left out. Its PAW file is pslibrary's, regenerated with an added f projector that was set by agreement with VASP."], "caution": "Some of these results are doubtful; see the notes after them.", "values": {"magnetic_order_without_4f_moments": "ferromagnetic", "kind_of_order_is_decided_in_this_method": false, "net_moment_without_4f_moments_μB_per_formula_unit": 0.31, "magnetisation_without_4f_moments_T": 0.048, "site_moments_without_4f_moments_μB": {"Sc": 0.27}, "spin_polarisation_at_fermi_level_percent_without_4f_moments": 27, "list_of_orders": [{"order": "parallel spins", "energy_meV_per_magnetic_atom": 0}, {"order": "spins opposed in none of the Sc–Sc pairs at 3.06 Å, none at 4.32 Å and all at 8.17 Å", "energy_meV_per_magnetic_atom": 0.3}, {"order": "spins opposed in half of the Sc–Sc pairs at 3.06 Å, half at 4.32 Å and all at 8.17 Å", "energy_meV_per_magnetic_atom": 11.9}, {"order": "spins opposed in half of the Sc–Sc pairs at 3.06 Å, half at 4.32 Å and none at 8.17 Å", "energy_meV_per_magnetic_atom": 12.1}]}, "structure": {"origin_choice": 2, "cell": {"a": 4.323, "c": 8.167}, "sites": [["Tb", "2c", 0.25, 0.25, 0.3502], ["Sc", "2a", 0.75, 0.25, 0], ["Sb", "2c", 0.25, 0.25, 0.736]], "relaxed_in": "r²SCAN+rVV10", "starting_structure": "a calculated one from the Materials Project"}, "measured": ["The measured magnetic order is antiferromagnetic, a cycloidal spiral with k = (δ, δ, 1/2), by neutron diffraction, at low temperature (Ritter et al., Journal of Physics Condensed Matter, 2014). The calculation holds the 4f electrons of Tb in the core, and so leaves out their moments.", "The measured ordered moment of its Tb atoms is 7.7 ± 0.1 μB, at 2 K, by neutron diffraction, on a powder (Ritter et al., Journal of Physics: Condensed Matter, 2014). The calculation holds the 4f electrons of Tb in the core, and so leaves out their moments.", "A real order can be non-collinear, or repeat over a longer distance than any of the few arrangements that are calculated.", "An ordered moment that is measured by neutrons includes the orbital part, and in an antiferromagnet is lowered by zero-point fluctuations of the spins, while a calculated one is the spin within a sphere."], "ground_state": {"method": "r²SCAN+rVV10", "program": "our DFT code", "energy_above_hull_meV_per_atom": 0}, "notes_on_the_results": {"notes": ["By their coarse meshes of k-points, the list's energies can be several meV off.", "Learned potentials relaxed some other structures of this formula and put them higher, and DFT didn't calculate them, so one may still be lower.", "The magnetic order is undecided, since the lowest states are too close to rank with confidence. One of them has opposed spins and no net moment, and the values are for another. DFT often gives a metal weak moments, outside its 4f shells, that the real one lacks, so this one's may not be real.", "This is the lowest state found from nine collinear starts. The list's distances and energies, per Sc, are from rougher runs with fewer k-points, on the structure relaxed from parallel spins. With the full k-points, and relaxed only where that promised a gain, the best other state lies 0.3 meV per Sc higher. The list leaves out further states, from +12.5 up.", "Its bands and formation energy have no values with spin–orbit coupling, since VASP, which has to add it for this crystal, doesn't find our DFT code's moments in r²SCAN."]}}